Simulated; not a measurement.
{"formula": "HgGa4Sb4Se", "space_group": "R3m", "property": "orbital make-up of the electronic states", "method": {"name": "r²SCAN+rVV10, with Löwdin's projections of the states", "program": "our DFT code", "known_error": "In our tests on 61 crystals, our DFT code and VASP agreed within 0.05 eV on a centre and 1 point on a share nine times in ten, but another choice of orbitals often changes a share by 10 to 60% of itself, and typically moves a centre by 0.1 eV, or by 0.3 for an early metal's d and 0.7 for a metal's p."}, "notes": ["Our DFT code projects the states on free atoms' orbitals, made orthogonal by Löwdin's method, and our own script averages over energy, so counts and shares are approximate.", "A shell's centre is the mean energy of the middle 80% of its filled states, over all its element's atoms, and its marks are the means around their 10% and 90% points. Its count includes its share of the bonds, so a formally empty shell has one too.", "Energies are from the valence-band top, and states are counted down to −17 eV. A shell may have gaps between its marks, so its centre is a mean and needn't be a level. Weight in a distant band can pull a mark far out, and the centre too.", "The shares of the highest filled and the lowest empty state are means over any states that are degenerate with them. Those within 0.3 eV can differ, since a flatter band nearby can outweigh that state.", "The rest of the states lies in shells that aren't named, such as most elements' outer s, or in no orbital, as between the atoms. Most metals' empty p shells aren't projected on, so their neighbours' counts and shares take in part of that weight.", "These states are calculated without spin–orbit coupling, which would split Hg 5d, Sb 5p and Se 4p, and could mix or swap the make-up of the band edges.", "The remaining notes are on the crystal's structure and ground state.", "With spin–orbit coupling a gap in r²SCAN+rVV10 is usually too narrow, so it needn't be nearer the real one than the gap without."], "caution": "The crystal's structure or ground state is in some doubt; see the notes after the results.", "values": {"filled_shells": {"Hg 5d": {"electrons_per_atom": 9.9, "centre_eV": -7.18, "lower_mark_eV": -7.5, "upper_mark_eV": -6.2}, "Ga 4s": {"electrons_per_atom": 1.1, "centre_eV": -7.05, "lower_mark_eV": -10.9, "upper_mark_eV": -3.8}, "Ga 4p": {"electrons_per_atom": 2.0, "centre_eV": null, "lower_mark_eV": null, "upper_mark_eV": -1.3}, "Sb 5s": {"electrons_per_atom": 1.4, "centre_eV": -9.65, "lower_mark_eV": -11.1, "upper_mark_eV": -5.2}, "Sb 5p": {"electrons_per_atom": 3.4, "centre_eV": -2.97, "lower_mark_eV": -6.6, "upper_mark_eV": -1.1}, "Se 4p": {"electrons_per_atom": 4.8, "centre_eV": -3.15, "lower_mark_eV": -6.7, "upper_mark_eV": -1.3}}, "shares_within_0.3_eV_of_the_valence_band_top_percent": {"Sb 5p": 70, "Ga 4p": 19, "Se 4p": 8, "Hg 5d": 1, "the rest": 2}, "shares_within_0.3_eV_of_the_conduction_band_bottom_percent": {"Ga 4s": 23, "Sb 5p": 21, "Sb 5s": 17, "Ga 4p": 7, "Se 4p": 4, "the rest": 27}, "shares_of_the_highest_filled_state_percent": {"Sb 5p": 73, "Ga 4p": 18, "Se 4p": 7, "Hg 5d": 1, "the rest": 2}, "shares_of_the_lowest_empty_state_percent": {"Ga 4s": 32, "Sb 5s": 24, "Sb 5p": 15, "Ga 4p": 3, "the rest": 26}}, "structure": {"cell": {"a": 4.317, "c": 52.999}, "sites": [["Hg", "3a", 0, 0, 0], ["Ga", "3a", 0, 0, 0.1992], ["Ga", "3a", 0, 0, 0.4], ["Ga", "3a", 0, 0, 0.5991], ["Ga", "3a", 0, 0, 0.7994], ["Sb", "3a", 0, 0, 0.1494], ["Sb", "3a", 0, 0, 0.5492], ["Sb", "3a", 0, 0, 0.7495], ["Sb", "3a", 0, 0, 0.9487], ["Se", "3a", 0, 0, 0.3544]], "relaxed_in": "r²SCAN+rVV10", "starting_structure": "a calculated one, made by putting other elements into a structure from the Materials Project or the Crystallography Open Database and relaxing it with the learned potential PET-OMat"}, "ground_state": {"method": "r²SCAN+rVV10", "program": "our DFT code", "energy_above_hull_meV_per_atom": 27, "magnetic_order": "none"}, "notes_on_the_results": {"notes": ["Part of Ga 4p lies far down, among the s bands, which pull its lower mark down to −10.2 eV, and can pull its centre too, which comes out at −4.02 eV, so neither is given as a value.", "The remaining notes are on the crystal's structure and ground state.", "In r²SCAN+rVV10, a gap as narrow as this crystal's is often half the real one, or less."]}, "run_times": {"this_property": ["Our DFT code, r²SCAN+rVV10 single point with density of states (10 atoms, 8×8×8 k-mesh, 15×15×15 k-mesh for the density of states): 82 s on 16 vCPUs (AMD EPYC)."]}}